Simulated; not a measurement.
{"formula": "SrAlGeH", "space_group": "P3m1", "property": "infrared spectrum", "method": {"name": "r²SCAN, from the harmonic vibrations at Γ and the Born charges", "program": "dft", "known_error": "In our tests of r²SCAN on 200 measured infrared and Raman lines of 41 crystals, half of the frequencies were within 1.6% and nine in ten within 7%, soft ones worst, but no intensity was compared with a measurement."}, "notes": ["By symmetry, the optical modes are 3A1 + 3E, seen in both Raman and infrared spectra.", "Only a few kinds of bond are examined in naming a mode's motion, so it may also stretch others.", "The lines are at their harmonic, transverse frequencies. Stability away from Γ wasn't calculated. Intensities are areas, averaged over directions and for a mole of the formula as it's written. A relative one has the largest as 100. Brackets give the direction of the field that is absorbed. Only the main shares of the kinetic energy are given."], "values": {"infrared_active_lines": 6, "strongest_line_cm-1": 825, "its_intensity_km_per_mol": 3668, "total_intensity_km_per_mol": 7249, "highest_polar_longitudinal_frequency_cm-1": 1375, "lines": [{"frequency_cm-1": 121, "symmetry": "A1 (∥ c)", "relative_intensity": 4, "raman_active": true, "kinetic_energy": "Ge 55%, Sr 45%"}, {"frequency_cm-1": 126, "symmetry": "E (⊥ c)", "relative_intensity": 3, "raman_active": true, "kinetic_energy": "Sr 53%, Ge 38%"}, {"frequency_cm-1": 237, "symmetry": "A1 (∥ c)", "relative_intensity": 0, "raman_active": true, "kinetic_energy": "Al 83%", "motion": "shifts AlH groups"}, {"frequency_cm-1": 347, "symmetry": "E (⊥ c)", "relative_intensity": 13, "raman_active": true, "kinetic_energy": "Al 76%, Ge 23%", "motion": "shifts AlH groups"}, {"frequency_cm-1": 825, "symmetry": "E (⊥ c)", "relative_intensity": 100, "raman_active": true, "kinetic_energy": "H 99%", "motion": "turns AlH groups"}, {"frequency_cm-1": 1303, "symmetry": "A1 (∥ c)", "relative_intensity": 77, "raman_active": true, "kinetic_energy": "H 98%", "motion": "stretches Al–H"}]}, "structure": {"cell": {"a": 4.24, "c": 4.99}, "sites": [["Sr", "1a", 0, 0, 0], ["Al", "1b", "1/3", "2/3", 0.4578], ["Ge", "1c", "2/3", "1/3", 0.5601], ["H", "1b", "1/3", "2/3", 0.1111]], "relaxed_in": "r²SCAN", "starting_structure": "a calculated one from the Materials Project"}, "measured": ["The measured highest infrared-active phonon that isn't an LO mode is about 1250 cm⁻¹, by infrared and inelastic neutron spectroscopy (Kranak et al., Solid State Sciences, 2009).", "A measured frequency includes anharmonicity, which a harmonic one leaves out, and a mode that the measurement doesn't see can lie higher."], "ground_state": {"method": "r²SCAN", "program": "dft", "energy_above_hull_meV_per_atom": 0, "magnetic_order": "none"}, "notes_on_the_results": {"notes": ["The Born charges, as means over directions and each element's atoms, are 2.26 for Sr, 1.81 for Al, −2.59 for Ge and −1.48 for H. A line's dipole needn't follow from the mean Born charges, since their principal values run from 1.10 to 2.16 for Al.", "The remaining notes are on the crystal's structure and ground state.", "At its size, the gap in r²SCAN is typically 20 to 40% too narrow, by our tests, and can be under half the real one."]}, "run_times": {"this_property": ["r²SCAN DFPT Γ-point phonons, permittivity and Born charges with their ground state (4 atoms, 243 k-points, 10×10×10 k-mesh for the density and further k-points of its own for the field's response): 51 s on 4 vCPUs (AMD EPYC)."]}}